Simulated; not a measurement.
{"material": "F-43m NiMnSb(110) on Fm-3m Co₂MnGe(110)", "family": "joints between two conductors", "design": {"substrate": "Co2MnGe", "film": "NiMnSb", "fit": 1}, "method": "One abrupt interface between two stoichiometric slabs in vacuum, at 0 K, with the film strained to the substrate. Indices are on the axes of each space group's standard setting. Each crystal was relaxed beforehand in r²SCAN+rVV10 in VASP. The learned potential PET-MAD ranked its faces and endings, and with D3 chose the arrangement, and but for magnetic metals and some other magnets set the film's thinning and inner displacements and each slab's far face, which DFT holds as they are. r²SCAN+rVV10 in our DFT code (PAW, 480 eV, dipole correction) relaxed up to 6 Å on each side of the interface, and the same atoms of each slab alone, for up to three pairs of endings. The values are those of the pair with the highest work of separation less the cost of its two cuts, which is the potential's less what the bare slabs gain in DFT.", "check_against_measurements": {"summary": "The works were compared with published values for 30 pairs. The 6 pairs of solid elements, whose values rest on estimated surface energies, were 0.27 J/m² off (root mean square), but the 24 of a metal on a carbide, nitride or boride, mostly measured as liquid drops and then raised by 28% (the median by which the solid metals' calculated surface energies exceed their liquids' measured surface tensions), were 1.3 J/m² too high on average, and their differences hardly beat predicting none (1.15 against 1.26 J/m²). The work functions of 41 faces, nearly all of elements, were 0.31 eV off, and 0.11 eV too low on average. Works between other compounds, and the distance, are unchecked. About a fifth of the library was added after this comparison: most of its magnets, ordered alloys and semimetals, every crystal of over 24 atoms, and those with Pr, Nd or a noble gas.", "properties": {"work of separation": {"bar": "missed, with an error in a change of 1.18 J/m², against a bar of 0.45 and 1.44 for predicting no change", "least_change_taken_as_resolved": "1.45 J/m²"}, "contact potential": {"bar": "missed, with an error in a change of 0.41 eV, against a bar of 0.30 and 0.82 for predicting no change", "least_change_taken_as_resolved": "0.45 eV"}}}, "warnings": ["r²SCAN often makes a magnetic metal's moments too large, as it may Co₂MnGe's.", "r²SCAN often makes a magnetic metal's moments too large, as it may NiMnSb's.", "Only one relative direction of the two magnets' spins was tried, with their net moments parallel.", "Nothing tests how far the two crystals would react in time, or whether this interface could be grown. Other faces, endings or oxygen contents can give very different values."], "substrate": {"formula": "Co2MnGe", "space_group": "Fm-3m", "lattice_lengths_A": [5.669, 5.669, 5.669], "face": "(110)", "cells_in_the_ending": 1, "outer_planes_before_relaxing": "Co₂MnGe, Co₂MnGe at 2.0 Å", "on_the_relaxed_bare_face": "each element's outermost atom lies at a depth of 0.0 Å for Mn, 0.0 Å for Ge and 0.0 Å for Co", "bare_work_function_eV": 4.69}, "film": {"formula": "NiMnSb", "space_group": "F-43m", "lattice_lengths_A": [5.867, 5.867, 5.867], "face": "(110)", "cells_in_the_ending": 1, "outer_planes_before_relaxing": "NiMnSb, NiMnSb at 2.1 Å", "on_the_relaxed_bare_face": "each element's outermost atom lies at a depth of 0.0 Å for Sb, 0.2 Å for Mn and 0.2 Å for Ni", "note": "The lattice lengths are the unstrained crystal's, and the bare levels the strained film's.", "bare_work_function_eV": 4.54}, "fit": "1 cell of NiMnSb(110) on 1 of Co₂MnGe(110), with [1-10] along [1-10], in 22.7 Å² and 42 atoms; the film is strained by −3.4% and −3.4% in the plane and +3.7% along its normal", "values": {"work_of_separation_J_per_m2": 3.67, "shortest_distance_across_A": 2.46, "contact_potential_eV": -0.15}, "standard_errors": {}, "definitions": {"work_of_separation_J_per_m2": "The energy to part the interface into two relaxed slabs, with the film still strained.", "shortest_distance_across_A": "The shortest distance between an atom of the substrate and one of the film.", "contact_potential_eV": "The film's work function less the substrate's, on the bare faces that join."}, "search": ["the learned potential PET-MAD, with D3's dispersion, relaxed 32 placings, and has a work of separation of 3.43 J/m² for this one", "Co₂MnGe ends, before relaxing and in one cell of its face, in Co₂MnGe, Co₂MnGe at 2.0 Å", "NiMnSb ends, before relaxing and in one cell of its face, in NiMnSb, NiMnSb at 2.1 Å", "the potential has no spin, and was given Ni in place of Co, Cr in place of Mn and Ti in place of Mn", "in the search, magnetic Co₂MnGe kept its bulk's structure throughout", "in the search, magnetic NiMnSb kept its bulk's structure throughout"], "other_endings": [], "bonding": "shortest distance across 2.46 Å (Ni–Ge, the film's atom first); contacts within 1.17 times their covalent radii and 0.7 Å of both atoms' shortest: Ni–Ge 4.4 per nm² at 2.46 Å, Ni–Mn 4.4 per nm² at 2.48 Å, Mn–Co 8.8 per nm² at 2.49–2.50 Å, Sb–Co 8.8 per nm² at 2.54–2.59 Å, Ni–Co 8.8 per nm² at 2.83 Å, Mn–Ge 8.8 per nm² at 2.85 Å, Sb–Mn 8.8 per nm² at 2.89 Å", "magnetism": ["bulk Co₂MnGe is ferromagnetic, with 1.0 µB on Co and 3.2 µB on Mn and 5.0 µB for each formula unit, which came lowest from 10 collinear starts in VASP's r²SCAN before it was relaxed, by 159 meV for each magnetic atom; longer and non-collinear orders weren't tried, and the real crystal's may differ", "in our DFT code's spheres, which differ from VASP's, its magnetic atoms nearest the interface have 0.8 to 1.2 µB on Co and 3.3 µB on Mn, against 1.4 µB on Co and 3.6 µB on Mn at the bare face; inside the slab they have 1.0 µB on Co and 3.2 µB on Mn", "bulk NiMnSb is ferromagnetic, with 3.9 µB on Mn and 4.0 µB for each formula unit, which came lowest from 9 collinear starts in VASP's r²SCAN before it was relaxed, by 77 meV for each magnetic atom; longer and non-collinear orders weren't tried, and the real crystal's may differ", "in our DFT code's spheres, which differ from VASP's, its magnetic atoms nearest the interface have 3.6 µB on Mn, against 3.9 µB on Mn at the bare face; inside the slab they have 3.8 µB on Mn", "with spins started as in the bulk, the joined cell has 56.0 µB, and its parts 57.2"], "moments_of_the_structures_atoms_bohr_magnetons": [1.41, 1.41, 3.53, -0.07, 1.09, 1.08, 3.15, -0.05, 1.03, 1.04, 3.16, -0.05, 1.07, 1.06, 3.15, -0.05, 1.08, 1.1, 3.1, -0.04, 1.15, 0.83, 3.33, -0.05, 3.91, 0.17, -0.09, 3.77, 0.2, -0.04, 3.76, 0.24, -0.05, 3.76, 0.24, -0.05, 3.76, 0.24, -0.05, 3.65, 0.27, -0.04], "structure": {"cell_A": [[4.009, 0.0, 0.0], [0.0, 5.669, 0.0], [0.0, 0.0, 36.0]], "symbols": "Co Co Mn Ge Co Co Mn Ge Co Co Mn Ge Co Co Mn Ge Co Co Mn Ge Co Co Mn Ge Mn Ni Sb Mn Ni Sb Mn Ni Sb Mn Ni Sb Mn Ni Sb Mn Ni Sb", "substrate_atoms": 24, "positions_from_the_learned_potential_A": [[0.0, 1.42, 6.56], [0.0, 4.25, 6.56], [2.0, 2.83, 6.56], [2.0, 0.0, 6.56], [2.0, 4.25, 8.57], [2.0, 1.42, 8.57], [0.0, 0.0, 8.57], [0.0, 2.83, 8.57], [0.0, 1.42, 10.57], [0.0, 4.25, 10.57], [2.0, 2.83, 10.57], [2.0, 0.0, 10.57], [2.0, 4.25, 12.58], [2.0, 1.42, 12.58], [0.0, 0.0, 12.58], [0.0, 2.83, 12.58], [0.0, 1.42, 14.58], [0.0, 4.25, 14.58], [2.0, 2.83, 14.58], [2.0, 0.0, 14.58], [2.0, 4.25, 16.59], [2.0, 1.42, 16.59], [0.0, 0.0, 16.59], [0.0, 2.83, 16.59], [4.01, 0.0, 29.44], [2.0, 1.42, 29.44], [4.01, 2.84, 29.44], [2.0, 2.84, 27.29], [4.01, 4.25, 27.29], [2.0, 0.0, 27.29], [4.01, 0.0, 25.13], [2.0, 1.42, 25.13], [4.01, 2.84, 25.13], [2.0, 2.84, 22.98], [4.01, 4.25, 22.98], [2.0, 0.0, 22.98], [4.01, 0.0, 20.83], [2.0, 1.42, 20.83], [4.01, 2.84, 20.83], [2.0, 2.84, 18.68], [4.01, 4.25, 18.68], [2.0, 0.0, 18.68]], "relaxed_positions_A": [[0.0, 1.42, 6.56], [0.0, 4.25, 6.56], [2.0, 2.83, 6.56], [2.0, 0.0, 6.56], [2.0, 4.25, 8.57], [2.0, 1.42, 8.57], [0.0, 0.0, 8.57], [0.0, 2.83, 8.57], [0.0, 1.42, 10.57], [0.0, 4.25, 10.57], [2.0, 2.83, 10.57], [2.0, 0.0, 10.57], [2.0, 4.25, 12.58], [2.0, 1.42, 12.58], [-0.0, -0.0, 12.58], [-0.0, 2.84, 12.58], [-0.0, 1.41, 14.57], [-0.0, 4.25, 14.6], [2.0, 2.84, 14.57], [2.0, -0.01, 14.58], [2.0, 4.21, 16.59], [2.0, 1.43, 16.54], [-0.0, 0.04, 16.6], [-0.0, 2.78, 16.61], [4.01, 0.01, 29.33], [2.0, 1.43, 29.33], [4.01, 2.85, 29.33], [2.0, 2.85, 27.18], [4.01, 4.26, 27.18], [2.0, 0.01, 27.18], [4.01, 0.01, 25.03], [2.0, 1.43, 25.03], [4.01, 2.85, 25.03], [2.0, 2.82, 22.9], [4.01, 4.25, 22.91], [2.0, 0.04, 22.91], [4.01, -0.02, 20.78], [2.0, 1.42, 20.8], [4.01, 2.88, 20.76], [2.0, 2.78, 18.64], [4.01, 4.23, 18.59], [2.0, 0.07, 18.69]], "largest_force_eV_per_A": 0.028}, "run_times": ["structure search with the learned potential PET-MAD and D3 (42 atoms): 62 s on 16 vCPUs (AMD EPYC).", "r²SCAN+rVV10 relaxation of a slab in our DFT code, 3 runs (18 to 42 atoms): 83 to 940 s each on 16 vCPUs (AMD EPYC, Intel Xeon).", "r²SCAN+rVV10 single point of a slab in our DFT code, 3 runs (18 to 42 atoms): 46 to 731 s each on 16 vCPUs (AMD EPYC, Intel Xeon)."]}